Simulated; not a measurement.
{"material": "amorphous Ti₆₂Hf₂₄Lu₁₄ oxide", "nominal_atomic_percent": {"Hf": 8.19, "Lu": 4.78, "O": 65.87, "Ti": 21.16}, "how_its_cells_were_made": "The learned potential PET-MAD-S 1.6 cooled 6 melts of about 99 atoms (starting temperature 3000 to 4200 K) at 67 to 93 K/ps, with its pressure corrected to DFT's, to 45% of their starting temperature, and then to 300 K in a few ps. VASP, in r²SCAN+rVV10 without spin, then relaxed each glass's atoms and volume at 0 K. Springs kept the hot anions from pairing. So fast a quench leaves more disorder than a real glass has, and the composition may really crystallise or unmix.", "cell": "Number 1 of 6. One cell's values scatter about the glass's.", "atoms_in_the_cell": {"Hf": 8, "Lu": 4, "O": 64, "Ti": 21}, "structure": {"method": "A learned potential's quench, last relaxed in r²SCAN+rVV10 by our DFT code.", "cubic_cell_side_angstrom": 10.394, "positions_angstrom": {"Hf": [[1.87, 4.71, 7.04], [3.87, 1.42, 6.04], [9.54, 4.13, 5.26], [8.88, 7.17, 6.56], [6.25, 9.09, 5.66], [3.99, 4.09, 4.23], [7.09, 2.01, 5.15], [6.76, 5.82, 4.29]], "Lu": [[9.57, 1.72, 7.6], [0.65, 7.34, 9.68], [4.03, 6.78, 1.76], [4.42, 4.08, 9.05]], "O": [[0.81, 5.4, 8.75], [8.72, 5.14, 7.04], [1.13, 5.82, 5.56], [0.5, 7.03, 3.08], [2.75, 5.64, 3.4], [3.55, 5.72, 7.73], [0.33, 3.44, 6.79], [8.84, 6.06, 4.59], [5.02, 10.35, 9.21], [2.43, 8.32, 8.65], [8.63, 7.43, 2.08], [0.58, 9.85, 3.67], [7.48, 2.62, 7.18], [2.16, 6.21, 0.87], [8.67, 7.24, 8.97], [7.43, 4.03, 4.97], [4.1, 8.64, 0.45], [5.51, 7.23, 9.03], [2.09, 8.57, 5.54], [9.02, 1.03, 0.57], [4.31, 2.16, 7.95], [7.79, 8.88, 7.21], [2.32, 0.2, 10.28], [10.2, 9.63, 9.04], [3.45, 0.4, 2.34], [6.43, 2.68, 1.35], [7.81, 0.62, 8.67], [2.32, 3.43, 8.72], [0.08, 4.39, 3.38], [6.37, 8.06, 3.76], [1.58, 3.48, 0.76], [7.62, 0.02, 4.99], [4.77, 8.36, 7.02], [7.9, 1.93, 3.26], [7.47, 8.83, 0.07], [7.72, 4.99, 2.49], [6.33, 2.97, 9.28], [3.07, 3.47, 5.92], [2.63, 0.34, 7.49], [7.35, 5.15, 10.14], [2.77, 3.28, 2.84], [3.03, 8.12, 3.22], [0.07, 0.01, 6.51], [4.47, 9.99, 4.87], [6.05, 5.02, 7.78], [5.11, 2.45, 4.65], [0.37, 8.91, 0.95], [6.21, 7.06, 1.32], [3.85, 1.98, 0.21], [9.31, 8.51, 5.04], [4.67, 4.93, 0.55], [4.85, 5.66, 5.32], [2.34, 1.02, 4.82], [5.85, 0.73, 6.55], [0.87, 1.24, 1.8], [6.8, 7.01, 6.04], [8.47, 9.82, 2.59], [9.23, 2.02, 5.37], [0.29, 7.71, 7.39], [5.34, 5.04, 2.96], [10.23, 5.3, 0.94], [6.07, 10.3, 1.67], [9.2, 3.42, 9.16], [0.71, 1.75, 9.23]], "Ti": [[7.67, 4.18, 8.37], [7.03, 6.99, 10.01], [6.19, 1.45, 8.31], [9.35, 5.72, 2.54], [6.3, 4.44, 1.28], [2.5, 1.94, 1.65], [5.12, 6.39, 7.03], [7.58, 1.23, 1.73], [9.57, 10.3, 4.89], [1.38, 9.14, 7.12], [4.23, 8.67, 8.84], [2.87, 9.91, 4.0], [10.03, 8.71, 2.56], [1.84, 7.07, 4.29], [7.08, 8.62, 2.11], [8.42, 9.27, 8.92], [0.32, 0.41, 0.25], [1.54, 4.88, 1.99], [2.67, 1.48, 8.98], [0.53, 3.86, 9.65], [4.41, 0.03, 0.75]]}}, "density": {"method": "The volume that VASP's r²SCAN+rVV10 gave after the learned potential's quench.", "known_error": "It was 4% from the measured density (root mean square) in 45 oxide glasses and dense films.", "g_per_cm3": 6.15}, "thermal_conductivity": {"method": "Calculated by the harmonic theory of Allen and Feldman, in r²SCAN+rVV10 without spin, by our plane-wave PAW DFT code. That relaxed the cell's atoms again at its volume, to 0.003 eV/Å, and found its force constants by perturbation theory, at 500 eV and Γ. They were interpolated to 4×4×4 wavevectors, with the long-ranged forces of the Born charges. A mode's diffusivity sums its couplings to the others by the heat flux, and we gave that sum's delta function a Gaussian's standard deviation of 1.2 meV, which is four spacings of the lower half of the modes. The modes have Bose–Einstein statistics, and the structure is frozen at every temperature. Anharmonicity, the long free paths of sound waves, any electrons' heat and a film's interfaces are left out.", "known_error": "It usually reads low, and it failed its check on films. For about 55 bulk oxide glasses at room temperature, it gave a median 0.8 of the measured value, and 0.65 to 1.1 for eight in ten. About a quarter of those were measured as diffusivities, which we multiplied by our own heat capacities. For 19 oxide and nitride films the median was 0.8 too, but that range was 0.5 to 1.6, and it predicted the changes between one laboratory's films no better than assuming none. In–Zn and In–Ga–Zn oxides read 0.45 to 0.75, and no oxide of Hf or Zr could be checked. Other temperatures are nearly unchecked, and the cold values can be much lower still, as Si₃N₄'s was at 100 K.", "cautions": ["Some of these results are doubtful; see the notes after them."], "at_300_k_w_per_m_k": 1.0, "along_x_y_and_z_at_300_k_w_per_m_k": [0.96, 1.03, 1.02], "by_temperature_w_per_m_k": {"100 K": 0.446, "150 K": 0.65, "200 K": 0.806, "250 K": 0.92, "300 K": 1.0, "400 K": 1.11, "500 K": 1.17, "600 K": 1.2}, "notes_on_the_results": {"cautions": ["In this cell, some interpolated modes away from Γ are imaginary, and are left out."]}}, "dielectric_response": {"method": "Perturbation theory in r²SCAN+rVV10 by our DFT code, on a shifted 2×2×2 mesh, with the ions' part from the harmonic modes at Γ. One soft mode can dominate that part in a cell.", "known_error": "These weren't themselves checked against measurements. In 356 oxide cells both constants were a median 2% above those of a method in VASP, whose static constant erred by about 25% against measured oxides. That one was 1.6 to 1.8 times too high for five of nine films with much La or Zr, and only 0.4 to 0.6 of the four highest measured constants, those of Nb₂O₅, SrTa₂O₆, LaLuO₃ and a bismuth borate.", "electronic_dielectric_constant": 5.11, "static_dielectric_constant": 27.4, "mean_born_charges_e": {"Hf": 5.38, "Lu": 4.03, "O": -2.59, "Ti": 5.06}}, "run_times": ["r²SCAN+rVV10 relaxation, perturbation theory with a field and Allen–Feldman sums in our DFT code (97 atoms): 629 s on 16 vCPUs (AMD EPYC)."]}